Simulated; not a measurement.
{"series": "the Si 2p line of Si that is bonded to two Si, one Ge and one O at an interface, from that of the Si₀.₅Ge₀.₅ there, by the stack", "what_changes": "the stack, and the atom's own place and strain", "about": "These values are gathered from the members' own records, and the series may have further members that aren't given here. A pair of members is compared in the methods that have both. The methods disagree on it if two put it in opposite orders, each by more than any stated margin, and it's otherwise too close to tell if one is within that margin. Signs are counted likewise. A percentage is null where the mean size is within the margin. Agreement between methods doesn't show that they're right.", "quantities": [{"quantity": "its shift, in eV", "methods_and_checks": ["XPS binding energies by ΔSCF in VASP 6.6.1, with plane waves to 420 eV and PAW potentials, in the screened hybrid HSE06, the meta-GGA r²SCAN and the GGA PBEsol, each self-consistent. A binding energy is the total energy with one core electron taken from one atom, less the ground state's, with the atoms held. The valence electrons relax about the hole. The hole is spherical and has no spin, and the other core electrons are frozen, so there are no multiplets, spin–orbit splittings, satellites or widths. The structures were relaxed beforehand in our DFT code's HSE06. The runs have the one k-point (¼, ¼, ¼). The electron leaves the cell, and the hole's periodic images are removed by this study's own solution of Komsa and Pasquarello's model, with the layers' calculated optical permittivities. That leaves a lone hole at its nearest interface, with the thick layer on each side going on for ever, and with any layer of under 8.5 Å between them as it is. No layer has free carriers. Each binding energy is calculated as a difference from the same line in a gas, and put on an absolute scale by the measured Si 2p at 107.3 eV in SiH₄ (as given in Ozaki, arXiv:1607.05544, 2016). A shift uses no measured value. The valence edge of Si₀.₅Ge₀.₅ is its bulk's, at the layer's middle in the clean stack, in each functional's own bands, and a crystal's includes spin–orbit coupling. Its distance from this cell's last filled level is our DFT code's, with r²SCAN's for PBEsol. A measurement from the Fermi level is higher by that level's height over the edge. Against measurements, this study's HSE06 values (r²SCAN's at metals) were off on average by 0.32 eV (28.4%) in 55 shifts of atoms at interfaces or defects (with the right sign in 50 of the 51 of 0.3 eV or more), 0.33 eV (12.1%) in 16 shifts between layers (with the right sign in 16 of the 16 of 0.3 eV or more) and 0.42 eV (42% of a typical shift of 1 eV) in 38 lines counted from another element's or from a metal's Fermi level. Our marks are 25% with nine right signs in ten for each of the first two groups, and 0.5 eV for the third. By those, the first misses. Without GeO₂'s values, whose miss led us to change Ge's PAW file, the first group was 0.29 eV (26.6%) off, and the first misses. 49 more measured values have no calculated one. A measured peak's assignment to a bonding is itself often inferred, and some were measured on another shell, as Ga's and Ge's 3d. Of the shifts in the first two groups, Si's 36 were 0.20 eV (10.8%) off. As a test of the frozen core, HSE06's shifts between gas molecules were set against all-electron ΔSCF in PySCF: Si 2p was, on average over 5 shifts, 0.26 eV (12%) too large. Each value is one atom's, in one small model, and atoms of one bonding differ by a few tenths of an eV in a glass. The core is frozen but for the hole."], "members": [{"member": "Si2 in a stack of SiO₂ on relaxed Si₀.₅Ge₀.₅(001), 0.7 Å into the Si₀.₅Ge₀.₅ from interface 2", "HSE06": 0.95, "r²SCAN": 0.95, "PBEsol": 0.83}, {"member": "Si8 in a stack of SiO₂ on strained Si₀.₅Ge₀.₅(001), 0.8 Å into the Si₀.₅Ge₀.₅ from interface 2", "note": "The disorder of so small a cell leaves a built-in field of about 0.5 V/nm in the film, in HSE06, which shifts its levels with depth.", "HSE06": 0.97, "r²SCAN": 0.97, "PBEsol": 0.85}, {"member": "Si89 in a stack of SiO₂ on strained Si₀.₅Ge₀.₅(001), 2.4 Å into the Si₀.₅Ge₀.₅ from interface 1", "note": "The disorder of so small a cell leaves a built-in field of about 0.5 V/nm in the film, in HSE06, which shifts its levels with depth.", "HSE06": 0.5, "r²SCAN": 0.51, "PBEsol": 0.42}], "agreement": {"margin": 0.1, "all methods": {"on_each_member's_sign": {"agree": 3, "disagree": 0}, "on_each_pair's_order": {"agree": 2, "disagree": 0, "too_close_to_tell": 1}}, "r²SCAN against HSE06": {"on_each_member's_sign": {"agree": 3, "disagree": 0}, "on_each_pair's_order": {"agree": 2, "disagree": 0, "too_close_to_tell": 1}, "mean_difference": 0.00333, "mean_absolute_difference_as_percent_of_the_mean_size": 0.4, "mean_absolute_difference_in_changes_between_members_as_percent_of_their_mean_size": 2.1}, "PBEsol against HSE06": {"on_each_member's_sign": {"agree": 3, "disagree": 0}, "on_each_pair's_order": {"agree": 2, "disagree": 0, "too_close_to_tell": 1}, "mean_difference": -0.107, "mean_absolute_difference_as_percent_of_the_mean_size": 13.2, "mean_absolute_difference_in_changes_between_members_as_percent_of_their_mean_size": 8.5}}}]}